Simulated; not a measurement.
{"material": "amorphous Al₇₈Si₂₂ oxynitride with 8% N", "family": "silicate glasses and oxynitrides", "design": {"base": "Al", "second": "Si", "second_percent": 22, "third": null, "third_percent": 0, "fourth": null, "fourth_percent": 0, "nitrogen": 8}, "nominal_atomic_percent": {"Al": 30.61, "N": 4.86, "O": 55.89, "Si": 8.63}, "method": "One cell of this glass, which learned potentials quenched from the melt and DFT then relaxed. One cell's values scatter about the glass's. Springs kept the hot anions from pairing. So fast a quench leaves more disorder than a real glass has, and the composition may really crystallise or unmix. VASP then calculated the cells in r²SCAN+rVV10 at one k-point, without spin. A cell counts as relaxed if no force is over 0.15 eV/Å. A learned potential proposes how the ions follow a strain or a field, and directions in which it slides are pinned. That can leave one cell's modulus a fifth too high. The moduli are Voigt's averages, an upper bound. Neighbours are counted within 1.32 times the cation's usual distance to its three nearest anions, and their means are over the cations. The mean bond length averages each kind of bond's median. The formation energy is from the elements' crystals and molecules, whose runs had their own cutoff and k-meshes, with no correction. The electrons' responses are plain r²SCAN's. The spectrum is of independent electrons on a finer mesh, with the empty bands raised by HSE06's shift. Tauc's line is fitted where α is 30,000 to 200,000 per cm, and no gap is given where it ends well below the cells' lowest transitions. The index is at 633 nm, from ε∞ in a finite field, with that spectrum's dispersion.", "check_against_measurements": {"summary": "Against measurements on dense films and bulk glasses of oxides and oxynitrides, this method's mean error, and its root-mean-square error in a change, were: density 1% low and 5% (45 cases); Young's modulus 18% low and 21% (29 cases); index 1% high and 3% (34 cases); dielectric constant κ 3% low and 37% (76 cases); Tauc gap 13% low and 23% (31 cases, and 1 with no value). Over amorphous materials of all sorts, they were 1% high and 2% for 50 bond lengths, and 1% high and 13% for 53 coordination numbers. No formation energy or thermal conductivity was compared.", "properties": {"density": {"bar": "met", "least_change_taken_as_resolved": "12%"}, "Young's modulus": {"bar": "missed, with an error in a change of 21% (23% among films), against a bar of 11% and 64% for predicting no change", "least_change_taken_as_resolved": "26%"}, "refractive index": {"bar": "missed, with an error in a change of 4.1% among films, against a bar of 3.5% and 19% for predicting no change", "least_change_taken_as_resolved": "7%"}, "dielectric constant κ": {"bar": "missed, with an error in a change of 37% (45% among films), against a bar of 15% and 90% for predicting no change", "least_change_taken_as_resolved": "57%"}, "Tauc gap": {"bar": "missed, with an error in a change of 23%, against a bar of 9% and 39% for predicting no change", "least_change_taken_as_resolved": "26%"}, "mean bond length": {"bar": "missed, with an error in a change of 2.7% among films, against a bar of 2% and 22% for predicting no change", "least_change_taken_as_resolved": "4%"}, "mean coordination number": {"bar": "missed, with an error in a change of 13% (15% among films), against a bar of 10% and 69% for predicting no change", "least_change_taken_as_resolved": "17%"}}}, "atoms_in_the_cell": {"Al": 31, "N": 5, "O": 57, "Si": 9}, "density_g_per_cm3": 3.014, "youngs_modulus_gpa": 156.065, "mean_coordination": 4.425, "mean_bond_length_angstrom": 1.792, "formation_energy_ev_per_atom": -2.967, "static_dielectric_constant": 7.775, "refractive_index": 1.681, "tauc_gap_ev": 5.624, "bulk_modulus_gpa": 116.3, "shear_modulus_gpa": 61.137, "electronic_dielectric_constant": 2.781, "hse06_gap_between_levels_at_gamma_ev": 4.067, "failures": [], "structure_from_the_learned_potential": {"cubic_cell_side_angstrom": 10.459, "positions_angstrom": {"Al": [[6.103, 10.069, 9.687], [0.922, 4.092, 8.376], [0.242, 2.888, 4.986], [6.766, 3.221, 6.68], [0.026, 1.656, 10.109], [8.63, 5.626, 2.374], [9.217, 6.708, 7.901], [7.168, 1.763, 0.808], [2.982, 4.769, 0.206], [2.443, 6.123, 2.991], [3.179, 2.718, 3.83], [0.861, 8.44, 6.765], [0.456, 0.814, 7.516], [2.077, 1.152, 1.615], [5.243, 4.877, 2.574], [7.877, 7.868, 0.165], [10.07, 9.712, 2.067], [0.693, 3.891, 2.055], [5.06, 0.966, 7.451], [4.975, 7.601, 4.024], [10.395, 5.888, 10.114], [6.199, 10.181, 5.104], [2.953, 0.126, 9.43], [8.058, 7.937, 3.564], [4.65, 0.313, 2.087], [8.244, 9.317, 7.621], [7.318, 5.204, 4.7], [9.452, 10.26, 5.112], [6.062, 2.265, 4.093], [0.091, 9.004, 9.659], [2.554, 7.621, 9.222]], "N": [[0.434, 10.009, 6.086], [8.653, 1.692, 10.219], [1.019, 0.123, 9.346], [8.808, 6.262, 4.193], [2.556, 8.342, 7.557]], "O": [[5.077, 7.309, 7.338], [3.202, 1.242, 2.933], [5.381, 2.909, 7.832], [6.171, 2.916, 0.027], [1.419, 9.911, 1.889], [1.16, 5.982, 4.12], [2.951, 8.886, 10.404], [7.397, 2.092, 2.61], [6.447, 8.648, 3.954], [9.542, 3.539, 2.903], [7.861, 9.824, 5.86], [0.91, 7.406, 9.812], [3.729, 3.475, 9.796], [6.067, 6.493, 5.084], [9.375, 1.602, 4.589], [8.147, 2.864, 7.631], [3.43, 0.799, 0.579], [0.354, 2.453, 8.572], [4.801, 3.331, 3.276], [9.465, 9.014, 0.595], [10.112, 4.388, 5.585], [6.052, 7.474, 0.089], [7.046, 3.491, 4.909], [5.809, 5.13, 9.114], [8.769, 6.664, 9.722], [2.343, 4.692, 1.918], [3.608, 2.705, 5.49], [4.589, 10.182, 8.862], [7.491, 9.074, 9.279], [6.094, 1.491, 5.883], [0.999, 2.401, 1.0], [9.312, 9.217, 3.602], [4.96, 9.784, 6.398], [8.058, 7.302, 1.898], [1.36, 4.754, 9.979], [10.046, 5.282, 1.334], [4.217, 6.169, 3.285], [4.778, 5.221, 0.965], [2.338, 4.04, 7.384], [3.598, 6.342, 9.755], [3.707, 8.019, 5.114], [3.211, 1.362, 7.714], [10.412, 6.939, 6.288], [10.128, 5.293, 8.339], [9.123, 0.472, 7.873], [6.112, 0.273, 0.888], [9.71, 0.936, 2.157], [1.163, 2.053, 6.237], [1.435, 3.093, 3.66], [2.026, 7.426, 1.968], [4.051, 9.093, 2.361], [7.018, 5.093, 6.72], [7.717, 7.46, 7.158], [6.692, 0.822, 8.458], [5.601, 0.609, 3.623], [6.952, 5.079, 2.849], [9.841, 8.461, 8.087]], "Si": [[2.655, 2.599, 6.771], [3.993, 8.408, 6.65], [10.299, 5.894, 5.027], [5.206, 6.195, 10.171], [6.387, 6.59, 6.723], [5.261, 3.564, 9.341], [8.165, 1.61, 8.6], [2.675, 8.796, 1.555], [8.969, 2.04, 3.026]]}}, "structure_relaxed_by_dft": {"cubic_cell_side_angstrom": 10.45, "positions_angstrom": {"Al": [[6.098, 10.051, 9.676], [0.92, 4.095, 8.372], [0.242, 2.88, 4.986], [6.748, 3.217, 6.661], [0.035, 1.653, 10.097], [8.621, 5.623, 2.368], [9.203, 6.705, 7.902], [7.165, 1.752, 0.811], [2.98, 4.76, 0.213], [2.443, 6.106, 2.997], [3.175, 2.711, 3.83], [0.849, 8.431, 6.76], [0.468, 0.819, 7.513], [2.081, 1.147, 1.619], [5.24, 4.874, 2.575], [7.87, 7.866, 0.175], [10.068, 9.698, 2.076], [0.695, 3.882, 2.054], [5.058, 0.962, 7.448], [4.953, 7.635, 3.972], [10.382, 5.883, 10.111], [6.191, 10.179, 5.099], [2.953, 0.126, 9.432], [8.046, 7.936, 3.569], [4.648, 0.305, 2.089], [8.241, 9.314, 7.612], [7.309, 5.201, 4.688], [9.448, 10.255, 5.108], [6.06, 2.266, 4.079], [0.091, 8.993, 9.659], [2.553, 7.605, 9.209]], "N": [[0.439, 10.008, 6.09], [8.65, 1.69, 10.209], [1.024, 0.123, 9.343], [8.805, 6.261, 4.187], [2.543, 8.318, 7.542]], "O": [[5.065, 7.31, 7.318], [3.201, 1.231, 2.943], [5.374, 2.903, 7.826], [6.166, 2.902, 0.03], [1.421, 9.894, 1.874], [1.162, 5.969, 4.127], [2.958, 8.863, 10.394], [7.388, 2.086, 2.607], [6.44, 8.664, 3.939], [9.531, 3.542, 2.897], [7.853, 9.819, 5.857], [0.91, 7.398, 9.804], [3.721, 3.466, 9.789], [6.069, 6.513, 5.048], [9.367, 1.603, 4.589], [8.128, 2.87, 7.619], [3.44, 0.782, 0.592], [0.357, 2.455, 8.562], [4.793, 3.327, 3.269], [9.456, 9.004, 0.602], [10.093, 4.376, 5.585], [6.044, 7.477, 0.087], [7.049, 3.484, 4.894], [5.812, 5.124, 9.113], [8.764, 6.665, 9.721], [2.345, 4.677, 1.921], [3.606, 2.721, 5.487], [4.583, 10.172, 8.854], [7.493, 9.067, 9.272], [6.083, 1.496, 5.877], [1.003, 2.393, 1.001], [9.31, 9.205, 3.609], [4.953, 9.78, 6.393], [8.041, 7.302, 1.903], [1.359, 4.752, 9.974], [10.046, 5.287, 1.341], [4.215, 6.169, 3.274], [4.774, 5.209, 0.964], [2.335, 4.054, 7.38], [3.591, 6.327, 9.745], [3.697, 8.035, 5.084], [3.21, 1.364, 7.71], [10.397, 6.928, 6.292], [10.113, 5.289, 8.334], [9.118, 0.481, 7.859], [6.111, 0.261, 0.89], [9.704, 0.929, 2.16], [1.167, 2.054, 6.238], [1.429, 3.083, 3.66], [2.02, 7.398, 1.962], [4.056, 9.06, 2.368], [6.98, 5.087, 6.695], [7.709, 7.454, 7.149], [6.688, 0.814, 8.448], [5.596, 0.613, 3.618], [6.952, 5.065, 2.835], [9.835, 8.457, 8.083]], "Si": [[2.659, 2.609, 6.772], [3.973, 8.402, 6.627], [10.283, 5.883, 5.026], [5.199, 6.192, 10.165], [6.373, 6.595, 6.692], [5.256, 3.557, 9.336], [8.159, 1.617, 8.59], [2.671, 8.771, 1.553], [8.961, 2.041, 3.025]]}}, "run_times": ["melt and quench on the learned potential PET-MAD-S 1.6 (with VASP's single points, to correct its pressure), 6 runs (99 to 102 atoms): 4,048 to 7,475 s each on 4 vCPUs (AMD EPYC, Intel Xeon).", "r²SCAN+rVV10 relaxation in VASP, 6 runs (99 to 102 atoms): 218 to 941 s each on 16 vCPUs (AMD EPYC, Intel Xeon).", "r²SCAN response to a field in VASP, 4 runs (99 to 102 atoms): 469 to 725 s each on 16 vCPUs (AMD EPYC, Intel Xeon).", "r²SCAN+rVV10 force constants in VASP, 4 runs (99 to 102 atoms): 340 to 889 s each on 16 vCPUs (AMD EPYC, Intel Xeon).", "r²SCAN+rVV10 elastic constants in VASP, 6 runs (99 to 102 atoms): 591 to 1,077 s each on 16 vCPUs (AMD EPYC, Intel Xeon).", "HSE06 levels in VASP, 4 runs (99 to 102 atoms): 75 to 193 s each on 16 vCPUs (AMD EPYC).", "r²SCAN optical spectrum in VASP, 4 runs (99 to 102 atoms): 451 to 586 s each on 16 vCPUs (AMD EPYC, Intel Xeon)."]}